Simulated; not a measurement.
{"material": "amorphous Hf₅₂Si₂₆La₂₂ oxide", "family": "amorphous high-κ oxides", "design": {"base": "Hf", "second": "La", "second_percent": 22, "third": "Si", "third_percent": 26, "fourth": null, "fourth_percent": 0, "nitrogen": 0}, "nominal_atomic_percent": {"Hf": 17.99, "La": 7.61, "O": 65.4, "Si": 9.0}, "method": "One cell of this glass, which learned potentials quenched from the melt and DFT then relaxed. One cell's values scatter about the glass's. Springs kept the hot anions from pairing. So fast a quench leaves more disorder than a real glass has, and the composition may really crystallise or unmix. VASP then calculated the cells in r²SCAN+rVV10 at one k-point, without spin. A cell counts as relaxed if no force is over 0.15 eV/Å. A learned potential proposes how the ions follow a strain or a field, and directions in which it slides are pinned. That can leave one cell's modulus a fifth too high. The moduli are Voigt's averages, an upper bound. Neighbours are counted within 1.32 times the cation's usual distance to its three nearest anions, and their means are over the cations. The mean bond length averages each kind of bond's median. The formation energy is from the elements' crystals and molecules, whose runs had their own cutoff and k-meshes, with no correction. The electrons' responses are plain r²SCAN's. The spectrum is of independent electrons on a finer mesh, with the empty bands raised by HSE06's shift. Tauc's line is fitted where α is 30,000 to 200,000 per cm, and no gap is given where it ends well below the cells' lowest transitions. The index is at 633 nm, from ε∞ in a finite field, with that spectrum's dispersion.", "check_against_measurements": {"summary": "Against measurements on dense films and bulk glasses of oxides and oxynitrides, this method's mean error, and its root-mean-square error in a change, were: density 1% low and 5% (45 cases); Young's modulus 18% low and 21% (29 cases); index 1% high and 3% (34 cases); dielectric constant κ 3% low and 37% (76 cases); Tauc gap 13% low and 23% (31 cases, and 1 with no value). Over amorphous materials of all sorts, they were 1% high and 2% for 50 bond lengths, and 1% high and 13% for 53 coordination numbers. No formation energy or thermal conductivity was compared.", "properties": {"density": {"bar": "met", "least_change_taken_as_resolved": "12%"}, "Young's modulus": {"bar": "missed, with an error in a change of 21% (23% among films), against a bar of 11% and 64% for predicting no change", "least_change_taken_as_resolved": "26%"}, "refractive index": {"bar": "missed, with an error in a change of 4.1% among films, against a bar of 3.5% and 19% for predicting no change", "least_change_taken_as_resolved": "7%"}, "dielectric constant κ": {"bar": "missed, with an error in a change of 37% (45% among films), against a bar of 15% and 90% for predicting no change", "least_change_taken_as_resolved": "57%"}, "Tauc gap": {"bar": "missed, with an error in a change of 23%, against a bar of 9% and 39% for predicting no change", "least_change_taken_as_resolved": "26%"}, "mean bond length": {"bar": "missed, with an error in a change of 2.7% among films, against a bar of 2% and 22% for predicting no change", "least_change_taken_as_resolved": "4%"}, "mean coordination number": {"bar": "missed, with an error in a change of 13% (15% among films), against a bar of 10% and 69% for predicting no change", "least_change_taken_as_resolved": "17%"}}}, "atoms_in_the_cell": {"Hf": 18, "La": 8, "O": 66, "Si": 9}, "density_g_per_cm3": 7.135, "youngs_modulus_gpa": 115.342, "mean_coordination": 6.143, "mean_bond_length_angstrom": 2.16, "formation_energy_ev_per_atom": -3.565, "bulk_modulus_gpa": 107.833, "shear_modulus_gpa": 43.633, "failures": [], "structure_from_the_learned_potential": {"cubic_cell_side_angstrom": 10.975, "positions_angstrom": {"Hf": [[1.007, 7.4, 3.659], [9.439, 2.023, 10.91], [10.354, 9.974, 2.274], [1.739, 0.933, 0.265], [3.384, 3.733, 10.715], [10.313, 10.112, 9.376], [5.189, 5.966, 1.404], [4.715, 6.503, 8.975], [1.115, 0.949, 7.321], [8.113, 3.569, 2.413], [0.502, 4.402, 1.951], [2.779, 4.246, 7.323], [5.677, 0.211, 3.257], [7.464, 2.041, 5.269], [10.804, 1.709, 3.698], [6.124, 3.967, 7.216], [6.19, 10.89, 7.114], [10.467, 4.574, 5.393]], "La": [[4.626, 3.455, 3.784], [1.932, 7.747, 0.245], [4.981, 7.088, 5.558], [2.428, 10.397, 4.414], [4.875, 10.031, 10.715], [9.081, 6.834, 0.799], [1.289, 7.657, 7.335], [9.071, 9.446, 5.545]], "O": [[1.065, 4.92, 6.505], [6.449, 0.638, 10.022], [2.332, 10.112, 7.031], [8.21, 6.857, 8.764], [3.695, 5.998, 10.687], [6.447, 4.628, 2.427], [0.203, 5.567, 0.133], [6.036, 8.152, 9.47], [5.945, 6.046, 7.384], [4.424, 4.264, 8.736], [2.517, 2.289, 7.271], [0.167, 9.252, 4.06], [2.297, 7.77, 5.159], [9.517, 5.091, 2.362], [0.86, 0.925, 5.231], [6.235, 5.719, 10.598], [4.406, 6.73, 3.256], [9.024, 5.301, 6.595], [7.72, 1.842, 1.016], [2.581, 10.16, 0.362], [0.954, 0.5, 2.431], [10.559, 2.266, 7.149], [8.837, 8.637, 2.629], [1.637, 3.12, 0.82], [2.416, 8.584, 2.593], [7.465, 9.291, 7.592], [5.768, 3.147, 10.895], [6.581, 0.006, 5.098], [9.056, 1.136, 9.08], [10.434, 3.36, 9.865], [3.37, 1.759, 10.516], [8.253, 4.148, 0.311], [0.686, 3.595, 3.846], [4.185, 4.404, 5.91], [0.911, 0.635, 9.408], [0.027, 8.174, 1.531], [6.578, 3.869, 5.224], [7.239, 3.981, 8.89], [6.938, 7.151, 1.857], [10.635, 6.307, 4.565], [1.612, 5.977, 2.37], [4.442, 8.027, 1.149], [8.156, 2.977, 6.999], [4.009, 1.132, 3.889], [3.257, 6.376, 7.577], [6.705, 2.049, 3.367], [5.876, 1.868, 6.815], [4.531, 9.389, 3.65], [8.602, 9.053, 9.986], [4.002, 4.302, 1.603], [1.823, 4.417, 9.325], [10.105, 2.602, 1.795], [5.249, 0.938, 1.353], [6.589, 9.737, 2.168], [10.272, 0.142, 0.39], [9.385, 0.25, 3.621], [7.016, 8.134, 4.439], [0.511, 8.555, 9.542], [4.566, 10.851, 8.416], [10.601, 10.314, 7.432], [9.139, 2.985, 4.336], [9.916, 7.714, 6.991], [4.785, 9.291, 6.56], [8.39, 0.614, 6.625], [10.599, 5.815, 8.655], [3.466, 8.507, 8.894]], "Si": [[7.555, 8.365, 8.938], [0.267, 4.726, 9.701], [9.355, 6.377, 7.711], [6.902, 4.262, 10.383], [9.081, 1.795, 7.583], [3.978, 8.218, 2.695], [6.263, 1.609, 0.285], [7.239, 8.408, 2.855], [3.716, 9.657, 7.755]]}}, "structure_relaxed_by_dft": {"cubic_cell_side_angstrom": 10.945, "positions_angstrom": {"Hf": [[0.981, 7.369, 3.633], [9.416, 2.029, 10.884], [10.332, 9.941, 2.255], [1.723, 0.925, 0.278], [3.383, 3.699, 10.671], [10.295, 10.09, 9.344], [5.163, 5.935, 1.389], [4.71, 6.492, 8.955], [1.121, 0.959, 7.303], [8.089, 3.549, 2.425], [0.493, 4.386, 1.944], [2.787, 4.244, 7.295], [5.662, 0.198, 3.265], [7.435, 2.028, 5.257], [10.786, 1.7, 3.689], [6.125, 3.979, 7.179], [6.171, 10.885, 7.14], [10.417, 4.546, 5.393]], "La": [[4.603, 3.441, 3.765], [1.93, 7.711, 0.238], [4.968, 7.083, 5.533], [2.413, 10.344, 4.413], [4.843, 10.007, 10.708], [9.043, 6.804, 0.767], [1.274, 7.621, 7.281], [9.031, 9.44, 5.529]], "O": [[1.055, 4.891, 6.498], [6.444, 0.639, 9.963], [2.316, 10.083, 7.022], [8.19, 6.842, 8.786], [3.686, 5.966, 10.662], [6.423, 4.595, 2.396], [0.211, 5.544, 0.131], [6.022, 8.142, 9.486], [5.945, 6.059, 7.371], [4.426, 4.255, 8.701], [2.54, 2.283, 7.252], [0.146, 9.223, 4.054], [2.296, 7.751, 5.128], [9.498, 5.083, 2.368], [0.862, 0.925, 5.223], [6.228, 5.709, 10.564], [4.389, 6.687, 3.247], [8.965, 5.297, 6.583], [7.699, 1.836, 1.014], [2.553, 10.112, 0.359], [0.965, 0.503, 2.426], [10.541, 2.291, 7.114], [8.79, 8.645, 2.539], [1.622, 3.098, 0.806], [2.4, 8.56, 2.585], [7.455, 9.283, 7.608], [5.753, 3.139, 10.849], [6.562, 0.002, 5.105], [9.04, 1.147, 9.058], [10.404, 3.35, 9.81], [3.368, 1.727, 10.483], [8.245, 4.129, 0.316], [0.683, 3.587, 3.845], [4.191, 4.423, 5.878], [0.912, 0.635, 9.371], [0.034, 8.118, 1.562], [6.572, 3.876, 5.181], [7.237, 3.983, 8.856], [6.913, 7.107, 1.846], [10.603, 6.297, 4.595], [1.623, 5.946, 2.365], [4.417, 7.992, 1.144], [8.137, 2.988, 6.969], [3.992, 1.109, 3.872], [3.244, 6.358, 7.558], [6.688, 2.028, 3.358], [5.856, 1.883, 6.798], [4.525, 9.332, 3.669], [8.589, 9.037, 10.006], [3.986, 4.259, 1.589], [1.832, 4.411, 9.288], [10.079, 2.6, 1.796], [5.242, 0.935, 1.348], [6.517, 9.695, 2.124], [10.276, 0.146, 0.384], [9.355, 0.251, 3.59], [7.012, 8.129, 4.406], [0.514, 8.528, 9.499], [4.534, 10.838, 8.413], [10.563, 10.302, 7.399], [9.12, 2.969, 4.333], [9.861, 7.713, 6.989], [4.776, 9.267, 6.561], [8.364, 0.63, 6.617], [10.574, 5.804, 8.621], [3.464, 8.474, 8.887]], "Si": [[7.54, 8.356, 8.953], [0.274, 4.715, 9.661], [9.313, 6.367, 7.702], [6.895, 4.253, 10.351], [9.067, 1.814, 7.566], [3.959, 8.18, 2.693], [6.249, 1.601, 0.271], [7.207, 8.385, 2.816], [3.7, 9.631, 7.751]]}}, "run_times": ["melt and quench on the learned potential PET-MAD-S 1.6 (with VASP's single points, to correct its pressure), 6 runs (96 to 101 atoms): 4,659 to 8,753 s each on 4 vCPUs (AMD EPYC, Intel Xeon).", "r²SCAN+rVV10 relaxation in VASP, 6 runs (96 to 101 atoms): 465 to 3,992 s each on 16 vCPUs (AMD EPYC).", "r²SCAN response to a field in VASP, 4 runs (96 to 101 atoms): 1,265 to 2,604 s each on 16 vCPUs (AMD EPYC, Intel Xeon).", "r²SCAN+rVV10 force constants in VASP, 4 runs (96 to 101 atoms): 680 to 2,619 s each on 16 vCPUs (AMD EPYC, Intel Xeon).", "r²SCAN+rVV10 elastic constants in VASP, 6 runs (96 to 101 atoms): 1,608 to 3,398 s each on 16 vCPUs (AMD EPYC, Intel Xeon).", "HSE06 levels in VASP, 4 runs (96 to 101 atoms): 178 to 371 s each on 16 vCPUs (AMD EPYC, Intel Xeon).", "r²SCAN optical spectrum in VASP, 4 runs (96 to 101 atoms): 970 to 1,232 s each on 16 vCPUs (AMD EPYC, Intel Xeon)."]}